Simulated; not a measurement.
{"formula": "ScMgHf2N", "space_group": "P4/mmm", "property": "Bader charges", "method": {"name": "r²SCAN, with Bader's analysis of the density", "program": "our DFT code", "known_error": "In our tests on over 100 crystals, our DFT code's and VASP's mean charges of an element differed by 0.01 e in the median, and by about 0.3 e at most, in perchlorates, where our DFT code's match a calculation with all the electrons."}, "notes": ["A Bader charge is not an oxidation state: in a salt it's usually smaller, and in an alloy it also counts how the atoms share the space.", "Our own script averages the atoms' charges, and gives any maximum of the density on a bond between two like atoms of a non-metal or metalloid to those atoms.", "Electrons between the atoms, as in an electride, count as an atom's unless the density has a maximum there.", "The values leave out spin–orbit coupling."], "structure": {"cell": {"a": 4.447, "c": 4.491}, "sites": [["Sc", "1a", 0, 0, 0], ["Mg", "1c", 0.5, 0.5, 0], ["Hf", "2e", 0, 0.5, 0.5], ["N", "1b", 0, 0, 0.5]], "relaxed_in": "r²SCAN", "starting_structure": "a calculated one from the Alexandria database"}, "values": {"mean_charges_e": {"Sc": 1.28, "Mg": 1.43, "Hf": -0.25, "N": -2.21}, "mean_basin_volumes_Å3": {"Sc": 12.9, "Mg": 6.6, "Hf": 27.9, "N": 13.6}}, "ground_state": {"method": "r²SCAN", "program": "our DFT code", "energy_above_hull_meV_per_atom": 110, "magnetic_order": "none"}, "run_times": {"this_property": ["Our DFT code, r²SCAN single point with Bader charges (5 atoms, 972 k-points): 26 s on 4 vCPUs (Intel Xeon)."]}}